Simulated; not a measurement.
{"step": "CH3C(CH2)OH* → CH3C(CH)OH* + H*", "face": "CoSi₂(110)", "about": "Part of a network of reactions for the thermal atomic layer deposition of CoSi2 on itself. The slab was cut from the crystal at rev-vdW-DF2's lattice (a = 5.349 Å), and is 7.6 Å thick, with its lowest 60% of atoms held and Co and Si outermost. In rev-vdW-DF2 its surface energy is 16% above that of the lowest face that was tried, (111), at chemical potentials midway between those of the film's equilibria with its two neighbouring solids. In rev-vdW-DF2's tests of this slab with Cl, CO and an adatom, a finer k-mesh than the energies' moved an energy of adsorption by up to 0.03 eV (1.8%), a wider cell (where the site was the same) by 0.02 eV (1.3%), and more held layers by 0.03 eV (1.8%), where the percentages are of those energies' mean size.", "method": "Plane-wave PAW DFT in our DFT code. rev-vdW-DF2 made the structures and vibrations, from starts that learned potentials proposed, and r²SCAN+rVV10, optB88-vdW and RPBE are single points on those structures. optB88-vdW is close kin to rev-vdW-DF2, so their agreement shows little, and RPBE has no dispersion, so it binds large fragments too weakly. A star marks what is adsorbed. Each fragment is alone in its cell on a clean face, where a film that grows is crowded and rough. Energies are electronic, with no zero-point energy unless they say so. The slab is Co30Si60, with its lowest 54 atoms held, in a cell of 1.21 nm² by 25 Å, with a dipole correction. Its k-mesh is 2×2 shifted for structures and 3×3 shifted for energies, which are extrapolated from a Gaussian smearing of 0.2 eV. Each energy had a search for lower electronic states. rev-vdW-DF2's also tested for a magnet, and the other methods have spin only where it found one. Wavenumbers are with the slab held still, so by the reduced mass the stretch of a bond to one of its atoms is too low, by up to about half where that atom is much the lighter. Reactants and products are each at their lowest found, and apart, from runs that aren't among those timed here. Free molecules and solids were relaxed in rev-vdW-DF2 too, in cells and meshes of their own, and each method has one cutoff for them and the slab. Atoms count as bonded within 1.22 times the sum of their covalent radii plus 0.1 Å, and hollows of different stacking aren't told apart.", "search": "The learned potential PET-MAD began 18 scans and 40 guesses with the bonds half made, and refined the lowest, which it also tried at 24 other places. Another learned potential climbed from 32 copies of the lowest tops. DFT tried 3 of the lowest paths, and a lower one may exist. Moves between sites and conformers are taken to be faster than the step. One calculator jumped between all these structures, which is the likely cause of any warning on its trajectory's energy.", "known_errors": ["Against 15 barriers of small molecules on Ru, Rh, Ir and NiAl, derived from measurements (three are those of functionals that match molecular beams, one of them RPBE), the mean absolute error was 0.41 eV (46% of the mean size) in rev-vdW-DF2, 0.50 (55%) in r²SCAN+rVV10, 0.35 (39%) in optB88-vdW and 0.16 (18%) in RPBE. On average rev-vdW-DF2 put the 7 from the gas 0.56 eV (77%) too low, the 5 splittings on the surface 0.29 eV (31%) too low and the 3 recombinations 0.28 eV (22%) too high. In rev-vdW-DF2, 29 differences between them of over 0.2 eV (0.87 on average) were 58% off, and 86% had the right sign. So rev-vdW-DF2 missed our pass mark (0.2 eV and 25%, with differences under 50% off and 85% right in sign). RPBE met it. Trends between faces are barely tested. No measured case had a halogen, a precursor or a large ligand, or was on Mo or a silicide.", "A random 162 steps were searched again on PET-MAD alone, about three times as hard and from another seed. In rev-vdW-DF2 its top was over 0.1 eV lower (about 14% of a typical barrier) in 24, and that much higher in 11. Only 10 of the lower ones were converged saddles that lead to the products, and those were at most 0.5 eV lower.", "As a test of the program alone, VASP made r²SCAN+rVV10 single points on the same structures for 1099 steps of smaller fragments without spin. Its barriers differed from our DFT code's by a mean 0.004 eV (0.6% of their mean size), and by at most 0.03."], "outcome": "The top is a saddle that was converged on DFT's forces, with a negative curvature along its mode. DFT relaxations from its two sides gave the structures before and after it. Those could stop at 0.05 eV/Å, so either may be a shelf and no true minimum.", "top_above_the_reactants_eV": {"rev-vdW-DF2": 0.89, "r²SCAN+rVV10": 0.89, "optB88-vdW": 1.06, "RPBE": 0.78, "range": "0.28 eV, 31% of their mean size (0.17 eV without RPBE)"}, "top_above_the_free_molecule_eV": {"rev-vdW-DF2": -0.39, "r²SCAN+rVV10": -0.62, "optB88-vdW": -0.31, "RPBE": 0.45, "range": "1.07 eV, 242% of their mean size (0.31 eV without RPBE)", "signs": "differ, but only by RPBE's"}, "reaction_energy_eV": {"rev-vdW-DF2": 0.16, "r²SCAN+rVV10": 0.05, "optB88-vdW": 0.3, "RPBE": 0.06, "range": "0.25 eV, 175% of their mean size (0.25 eV without RPBE)", "signs": "agree"}, "rates": {"about": "By transition-state theory, at kT/h over the highest in free energy of the top and the two sides, with no tunnelling, diffusion or count of equivalent paths. Where two fragments meet, a constant is per site, and is to be multiplied by both coverages. The adsorbate's atoms vibrate harmonically on a rigid slab, with imaginary modes and those under 50 cm⁻¹ raised to that, which understates the entropy of what is loosely bound.", "°C": [200, 300, 400], "forward": {"rev-vdW-DF2_zero_point_change_to_the_top_eV": -0.13, "rev-vdW-DF2_prefactor_over_the_top_at_300_°C_per_s": "1.3e+14", "log10_rate_constant_per_s": {"rev-vdW-DF2": [6.0, 7.5, 8.6], "r²SCAN+rVV10": [6.0, 7.5, 8.5], "optB88-vdW": [4.1, 6.0, 7.2], "RPBE": [7.2, 8.5, 9.4], "range": [3.1, 2.5, 2.2], "range_without_RPBE": [1.9, 1.5, 1.4]}}, "backward": {"rev-vdW-DF2_zero_point_change_to_the_top_eV": -0.03, "rev-vdW-DF2_prefactor_over_the_top_at_300_°C_per_s": "1.3e+13", "log10_rate_constant_per_s": {"rev-vdW-DF2": [5.7, 7.0, 8.0], "r²SCAN+rVV10": [4.5, 6.0, 7.1], "optB88-vdW": [5.2, 6.7, 7.7], "RPBE": [5.8, 7.1, 8.1], "range": [1.3, 1.1, 1.0], "range_without_RPBE": [1.2, 1.0, 0.9]}}, "from_the_gas": {"about": "Of an ideal gas that is trapped at every collision, and then either leaves or takes this step, on 15 sites a nm².", "collisions_per_site_and_s_at_10_Pa": [11000.0, 9600.0, 8900.0], "log10_chance_per_collision": {"rev-vdW-DF2": [-0.1, -0.3, -0.7], "r²SCAN+rVV10": [0.0, 0.0, 0.0], "optB88-vdW": [-0.4, -0.8, -1.2], "RPBE": [-8.3, -7.5, -6.9], "range": [8.3, 7.5, 6.9], "range_without_RPBE": [0.4, 0.8, 1.2]}}}, "in_rev-vdW-DF2": {"apart": {"CH3C(CH2)OH*": "C to 1 Si (×2); O to 1 Co", "CH3C(CH)OH*": "C to 1 Co and 1 Si", "H*": "H to 1 Co and 1 Si"}, "along_the_path": {"before": {"eV_against_the_top_on_the_structures_mesh": -0.23, "parting_C1–H3_Å": 1.16, "bonded": "C to 1 Co and 1 Si; H to 1 Co"}, "top": {"eV_against_the_top_on_the_structures_mesh": 0.0, "parting_C1–H3_Å": 1.59, "bonded": "C to 1 Co and 1 Si; H to 1 Co"}, "after": {"eV_against_the_top_on_the_structures_mesh": -0.71, "parting_C1–H3_Å": 3.05, "bonded": "C to 1 Co and 1 Si; H to 1 Co and 1 Si"}}, "at_the_top": {"bonds_to_the_slab_Å": {"C1–Si(s)": [2.01], "C1–Co(s)": [2.03], "H3–Co(s)": [1.51]}, "own_bonds_Å": {"C1–C4": 1.41, "C4–C5": 1.49, "C4–O9": 1.32}, "bader_charge_e": -0.35, "bader_charges_e": {"C1": -0.6, "C4": 0.63, "C5": 0.03, "O9": -1.09}, "work_function_eV": {"clean": 5.09, "with_it": 4.37}, "d_band_centre_of_the_bonded_atoms_when_clean_eV": -1.17, "largest_move_of_a_slab_atom_Å": 0.16, "wavenumbers_cm-1": "745i 53 70 86 116 187 237 332 449 486 562 648 670 892 904 998 1006 1134 1222 1348 1382 1408 1414 1480 1889 2942 2972 2996 3060 3159", "structure_Å": "C1 0.00 0.00 1.54; H2 1.10 -0.07 1.59; H3 -0.60 -1.47 1.59; C4 -0.53 0.59 2.71; C5 0.29 1.36 3.68; H6 -0.02 2.42 3.66; H7 0.11 0.99 4.70; H8 1.36 1.29 3.45; O9 -1.81 0.55 3.01; H10 -2.31 0.06 2.29; Co(s) -0.93 -1.15 0.15; Si(s) -0.47 1.12 -0.05"}}, "notes": ["No barrier was sought between the gas and its adsorbed state."], "run_times": ["a search for a fragment's poses with the learned potential PET-MAD (100 atoms): 858 s on 16 vCPUs (Intel Xeon).", "a search for a step's saddles with the learned potential PET-MAD (100 atoms): 1,273 s on 16 vCPUs (Intel Xeon).", "rev-vdW-DF2 search for a saddle and its ends in our DFT code, with the learned potential PET-MAD choosing the steps (100 atoms): 795 s on 16 vCPUs (AMD EPYC).", "rev-vdW-DF2 relaxation of a slab in our DFT code (90 atoms): 25 s on 16 vCPUs (AMD EPYC).", "rev-vdW-DF2 single point on a slab in our DFT code, with a search for lower electronic states, 3 runs (90 to 100 atoms): 59 to 470 s each on 16 vCPUs (AMD EPYC, Intel Xeon).", "r²SCAN+rVV10 single point on a slab in our DFT code, with a search for lower electronic states, 2 runs (90 to 100 atoms): 132 to 198 s each on 16 vCPUs (AMD EPYC).", "optB88-vdW single point on a slab in our DFT code, with a search for lower electronic states, 2 runs (90 to 100 atoms): 56 to 154 s each on 16 vCPUs (AMD EPYC, Intel Xeon).", "RPBE single point on a slab in our DFT code, with a search for lower electronic states, 2 runs (90 to 100 atoms): 38 to 44 s each on 16 vCPUs (AMD EPYC).", "searches for saddles and their ends with a learned potential, and not DFT (100 atoms): 22 s on one shared H100.", "rev-vdW-DF2 force constants of an adsorbate by finite differences in our DFT code, 2 runs (100 atoms): 397 to 987 s each on 16 vCPUs (AMD EPYC, Intel Xeon)."]}